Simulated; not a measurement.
{"formula": "Ca2Rh2Ga3Sn", "space_group": "Cm", "property": "surface energy and work function", "of": {"face": "(1 0 0)", "terminations": ["Ca, with Sn at 0.83 Å beneath it as cut", "Ca, with 2 Ga at 0.93 Å beneath it as cut"]}, "method": {"name": "r²SCAN on a slab", "program": "dft", "known_error": "In our r²SCAN tests, work functions were 0.2 eV too low on average and up to 0.7 (37 faces of 16 crystals), and five elements' mean surface energies within 21% of measurement; compounds' are untested."}, "notes": ["The surface stress is rough: in our test on one face of a metal, it went from 0.8 to 1.9 N/m with the mesh and the thickness.", "The cut breaks 19.9 Ca–Ga (3.35 to 3.47 Å), 6.6 Ca–Rh (2.85 to 2.96 Å), 6.6 Ca–Sn (3.38 Å), 3.3 Ca–Ca (3.68 Å) and 3.3 Ga–Sn (3.24 Å) bonds per nm², for the two new faces together.", "The slab's two sides differ, so its energy and stress are their means, and any pair of numbers is in the order of the terminations.", "The slab is bare and stoichiometric. A learned potential (PET-OMat) chose its cut and starting positions, from which r²SCAN relaxed it, with its middle held. A reconstruction may have been missed, and no other thickness was tried.", "The values leave out spin–orbit coupling."], "structure": {"cell": {"a": 10.474, "b": 4.225, "c": 7.151, "beta": 90.23}, "sites": [["Ca", "2a", 0, 0, 0], ["Ca", "2a", 0.1297, 0, 0.5221], ["Rh", "2a", 0.2725, 0, 0.0119], ["Rh", "2a", 0.8475, 0, 0.5263], ["Ga", "2a", 0.4035, 0, 0.7143], ["Ga", "2a", 0.7172, 0, 0.8257], ["Ga", "2a", 0.7204, 0, 0.2098], ["Sn", "2a", 0.4203, 0, 0.3171]], "relaxed_in": "r²SCAN", "starting_structure": "a calculated one from the Open Quantum Materials Database", "slab": {"atoms": 24, "thickness_A": 15.7, "surface_cell": {"a": 4.23, "b": 7.15, "gamma": 90.0}}}, "values": {"mean_surface_energy_J_per_m2": 0.81, "work_function_eV": [2.8, 2.49], "mean_tensile_surface_stress_averaged_over_directions_N_per_m": 0.5, "outer_atoms_move_out_from_slab_middle_A": [{"Ca": -0.2}, {"Ca": -0.19}]}, "ground_state": {"method": "r²SCAN", "program": "dft", "energy_above_hull_meV_per_atom": 41, "magnetic_order": "none"}, "run_times": {"this_property": ["The learned potential PET-OMat, first guess at the structure, which DFT may not use (8 atoms): 12 s on 4 vCPUs (AMD EPYC).", "The learned potential PET-OMat, screening and relaxations of candidate slabs, 3 runs (at most 112 atoms): from 38 s (1 face) to 4.8 min (14 faces) on 16 vCPUs, summing to 6.5 min.", "r²SCAN relaxation in a fixed cell, 4 runs (cell with vacuum): from 23 s (16 atoms, 81 k-points, 6 steps) to 2.1 min (40 atoms, 24 k-points, 7 steps) on 16 vCPUs, summing to 3.9 min.", "r²SCAN single point, 7 runs: from 15 s (8 atoms, 1,352 k-points) to 2.2 min (40 atoms, 48 k-points, cell with vacuum) on 16 vCPUs, summing to 7.7 min.", "Together these used 4.8 vCPU-hours.", "These runs were for 4 cuts of its faces together."]}}